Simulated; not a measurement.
{"material": "amorphous SiO₂/largely crystalline HfO₂ with an oxide layer of 75% Ga and 25% Te", "family": "dipole layers between amorphous silica and largely crystalline hafnia", "design": {"dopant": "Te", "codopant": "Ga", "share": 75}, "added_cations_1e14_per_cm2": {"Ga": 5.44, "Te": 1.81}, "method": "Learned potentials made this structure. NEP89 quenched the two films, and PET-MAD relaxed them, and then, with every mass set to 25 u, melted the middle of the stack at 5000 K, held it at 3200 K for 4.5 ps, cooled it to 1400 K in 9 ps and then to 100 K, and relaxed it. r²SCAN at 500 eV (PAW, Γ point, dipole correction) then relaxed it for up to 12 steps, towards 0.12 eV/Å. Atoms tagged 0 stayed where the potentials put them, and those tagged 2 moved as one body. The undoped stacks' and crystalline oxides' values were calculated beforehand in the DFT code, with the same PAW files. A threshold shift is the vacuum step of a blank, which is the same stack with a layer of HfO₂, less this stack's.", "check_against_measurements": "This method missed its check: for six elements, differences between mean shifts were 0.32 V off, where 0.25 was allowed and predicting no change gives 0.44. That supports a large change's direction, and not its size. The other quantities are unchecked. No measured shift was compared for Ga. No measured shift was compared for Te.", "limits": "There is no silicon channel, gate metal or fixed charge, and the layer was put at the interface by hand. The potentials have no explicit long-range electrostatics. PET-MAD's energies favour large dipoles more than r²SCAN's do, so it probably exaggerates differences between layers. The slab's free faces can set its gap. The melt's height is fixed by an assumed volume for each oxide, which the added thickness mostly repeats.", "note": "This is one small glass. Its step scatters from glass to glass by 0.6 to 1.2 V, depending on the layer, so only the mean of many is a prediction. A state's shares are as the DFT code divides it among the atoms, and another division would give other shares.", "zero_of_the_shifts": "The blank only adds HfO₂ to HfO₂, which should shift nothing, yet its vacuum step lies 0.26 ± 0.05 V from that of the stack with no layer, for an unknown cause. So the zero of these shifts is unsure by about that much, and those from the blank were mostly more negative than the measured ones. This layer's mean shift is negative from the blank and positive from the stack with no layer, so the calculation doesn't show which way it moves a threshold.", "threshold_shift_of_all_cells_V": {"mean": -0.071, "standard_error": 0.067, "cells": 128, "mean_from_the_stack_with_no_layer": 0.193}, "r2SCAN": {"vacuum_step_hafnia_less_silica_eV": -2.16, "slab_gap_eV": 4.002, "highest_filled_state_shares": {"O": 0.83, "Si": 0.0, "Hf": 0.03, "Ga": 0.01, "Te": 0.13}, "lowest_empty_state_shares": {"O": 0.45, "Si": 0.0, "Hf": 0.09, "Ga": 0.01, "Te": 0.45}, "threshold_shift_V": 1.069, "largest_force_left_eV_per_angstrom": 0.104, "dopants": {"Ga": {"effective_coordination_number": 3.88, "oxygen_bond_angstrom": 1.84, "share_of_its_oxygens_on_Si": 0.3, "share_of_its_oxygens_on_Hf": 0.75}, "Te": {"effective_coordination_number": 2.93, "oxygen_bond_angstrom": 1.888, "share_of_its_oxygens_on_Si": 0.0, "share_of_its_oxygens_on_Hf": 0.83}}, "Si_O_Si_bridges": 41, "oxygens_on_one_Si": 14, "O_O_bonds": 0}, "structure_from_the_learned_potentials": {"cell_angstrom": [10.5, 10.5, 29.0], "elements": "O O O Si O O Si Si O O O O O O Si O O Si Si O O O Si O O Si Si Si Si O O O Si Si O O O O O O O O O Si O Si O O O O O O Si Si Si O Si O Si O Si O O Si O Si Si O O O O O O O Hf Hf O O O Hf O O O Hf O Hf Hf O O O O Hf O Hf O O Hf O Hf O Hf O O Hf O Hf O O O O O O Hf O O O O Hf Hf Hf O O O O O Hf O Hf O O O Hf Hf Hf O O Hf O Hf O O O O O O O Ga Ga O O O Ga Te O O Te O Ga O Ga Ga O O O O", "tags": "010101000100110001111001111100000010100001110011001100111000000011110011212111122111122221111111211112222122122221112211222111121211211221221121111111111111111111111", "positions_angstrom": [[1.491, 1.993, 8.758], [2.219, 3.917, 10.343], [9.067, 2.102, 5.252], [2.463, 7.135, 11.697], [9.126, 8.83, 7.41], [2.994, 1.232, 13.043], [10.117, 4.784, 8.134], [3.852, 3.66, 6.421], [1.049, 8.034, 7.477], [5.13, 8.694, 10.112], [8.272, 7.332, 5.41], [5.706, 0.946, 7.979], [7.106, 1.95, 9.892], [0.349, 10.155, 8.806], [5.2, 6.271, 7.036], [8.322, 10.027, 5.215], [3.523, 3.583, 7.981], [0.724, 0.905, 9.713], [9.719, 2.174, 11.891], [9.257, 6.635, 12.174], [7.552, 8.097, 11.051], [2.605, 4.09, 5.509], [10.39, 8.672, 8.413], [0.526, 7.311, 17.344], [4.591, 5.732, 15.3], [6.852, 1.7, 11.488], [6.58, 9.265, 10.543], [9.175, 7.953, 11.218], [1.323, 4.971, 5.884], [8.034, 4.657, 5.606], [4.728, 7.453, 6.03], [4.507, 6.543, 8.483], [7.152, 0.854, 8.73], [3.943, 8.838, 6.326], [2.799, 7.576, 10.163], [4.949, 4.838, 6.332], [10.25, 4.772, 9.733], [9.481, 3.463, 7.43], [6.614, 1.457, 5.534], [8.233, 0.871, 7.511], [0.058, 4.29, 5.144], [7.338, 9.858, 9.265], [10.078, 1.023, 13.005], [4.012, 7.945, 9.172], [1.112, 4.947, 7.512], [1.286, 8.006, 5.864], [9.906, 1.607, 10.369], [3.826, 1.913, 9.962], [4.82, 10.1, 5.899], [6.773, 6.34, 7.297], [8.148, 2.414, 12.142], [9.965, 7.871, 9.786], [9.26, 3.594, 5.813], [5.319, 1.043, 6.389], [2.776, 2.877, 9.213], [3.764, 6.694, 12.556], [2.849, 1.699, 14.651], [9.29, 6.03, 7.495], [9.034, 8.709, 5.786], [0.013, 8.662, 5.136], [8.076, 6.075, 6.413], [2.578, 8.879, 5.476], [1.52, 6.485, 5.387], [8.101, 0.973, 5.889], [1.436, 0.876, 14.767], [0.844, 4.567, 10.937], [8.624, 6.613, 13.693], [1.344, 5.942, 11.612], [3.565, 8.89, 7.905], [4.25, 2.17, 5.993], [1.884, 8.426, 12.496], [6.548, 0.043, 11.597], [6.918, 5.376, 23.158], [7.32, 0.69, 14.052], [4.206, 5.613, 23.258], [1.235, 10.245, 12.829], [0.182, 9.14, 14.611], [6.361, 10.484, 19.73], [4.863, 6.889, 19.401], [4.323, 1.711, 23.297], [8.23, 0.262, 23.299], [8.183, 1.268, 18.241], [4.275, 3.938, 17.511], [7.546, 9.932, 18.023], [1.071, 10.455, 19.781], [6.988, 7.304, 22.471], [1.424, 3.569, 21.688], [5.285, 7.326, 23.69], [0.004, 3.494, 23.277], [7.293, 4.604, 17.067], [9.815, 3.427, 18.662], [8.77, 9.796, 13.893], [0.141, 3.526, 11.998], [0.734, 5.502, 18.579], [8.514, 1.212, 20.914], [3.995, 1.053, 15.561], [9.581, 9.084, 23.093], [0.811, 7.253, 19.914], [1.313, 8.824, 18.583], [4.567, 3.241, 19.952], [9.874, 1.194, 19.297], [8.047, 8.062, 23.864], [8.334, 6.186, 21.326], [9.197, 5.113, 22.851], [5.714, 1.96, 21.864], [3.771, 9.863, 16.623], [2.737, 2.12, 22.215], [4.917, 5.4, 21.443], [7.213, 8.123, 19.024], [2.352, 5.026, 22.694], [3.001, 0.002, 23.457], [8.506, 9.017, 21.382], [6.408, 3.882, 21.709], [9.221, 5.978, 18.716], [3.455, 9.486, 21.077], [3.656, 1.072, 18.302], [10.28, 6.773, 23.337], [4.196, 8.94, 22.927], [2.834, 4.855, 16.107], [4.997, 8.841, 19.516], [4.654, 3.661, 23.772], [5.514, 0.021, 23.417], [8.041, 3.3, 22.756], [8.945, 2.699, 15.492], [5.629, 9.576, 17.428], [8.905, 7.638, 19.803], [1.67, 9.65, 16.795], [9.408, 1.805, 22.634], [0.299, 1.374, 17.377], [0.229, 0.356, 23.244], [2.103, 4.6, 19.966], [6.404, 4.864, 15.371], [6.85, 0.12, 21.791], [3.99, 5.153, 19.308], [6.187, 3.005, 14.888], [2.9, 7.354, 23.153], [1.71, 0.224, 21.724], [7.147, 3.998, 19.959], [1.316, 6.831, 21.945], [5.821, 8.775, 21.524], [0.39, 1.926, 21.074], [0.067, 5.125, 21.322], [0.858, 8.8, 22.06], [9.518, 9.419, 18.762], [2.687, 5.889, 17.904], [9.716, 9.251, 12.067], [0.537, 7.394, 15.474], [3.715, 7.128, 14.306], [8.83, 10.229, 16.01], [3.949, 8.7, 15.099], [5.588, 2.429, 12.143], [0.269, 0.062, 16.034], [5.03, 2.281, 18.388], [1.581, 0.416, 11.0], [7.919, 8.079, 13.962], [7.327, 1.672, 15.646], [3.287, 8.823, 18.441], [3.988, 1.847, 11.697], [2.74, 3.276, 14.886], [8.202, 4.446, 18.619], [10.189, 3.004, 16.821], [9.736, 6.347, 14.817], [7.454, 5.526, 13.896], [0.894, 4.39, 16.797], [2.101, 6.463, 15.07]]}, "structure_after_r2SCAN": {"cell_angstrom": [10.5, 10.5, 29.0], "elements": "O O O Si O O Si Si O O O O O O Si O O Si Si O O O Si O O Si Si Si Si O O O Si Si O O O O O O O O O Si O Si O O O O O O Si Si Si O Si O Si O Si O O Si O Si Si O O O O O O O Hf Hf O O O Hf O O O Hf O Hf Hf O O O O Hf O Hf O O Hf O Hf O Hf O O Hf O Hf O O O O O O Hf O O O O Hf Hf Hf O O O O O Hf O Hf O O O Hf Hf Hf O O Hf O Hf O O O O O O O Ga Ga O O O Ga Te O O Te O Ga O Ga Ga O O O O", "tags": "010101000100110001111001111100000010100001110011001100111000000011110011212111122111122221111111211112222122122221112211222111121211211221221121111111111111111111111", "positions_angstrom": [[1.491, 1.993, 8.758], [2.232, 3.9, 10.349], [9.067, 2.102, 5.252], [2.514, 7.102, 11.687], [9.126, 8.83, 7.41], [3.089, 1.148, 13.011], [10.117, 4.784, 8.134], [3.852, 3.66, 6.421], [1.049, 8.034, 7.477], [5.158, 8.675, 10.105], [8.272, 7.332, 5.41], [5.706, 0.946, 7.979], [7.118, 1.943, 9.9], [0.345, 10.154, 8.805], [5.2, 6.271, 7.036], [8.322, 10.027, 5.215], [3.523, 3.583, 7.981], [0.74, 0.898, 9.706], [9.754, 2.156, 11.897], [9.288, 6.592, 12.131], [7.59, 8.111, 11.07], [2.605, 4.09, 5.509], [10.39, 8.672, 8.413], [0.653, 7.27, 17.304], [4.687, 5.679, 15.253], [6.878, 1.688, 11.495], [6.603, 9.258, 10.542], [9.21, 7.928, 11.204], [1.323, 4.971, 5.884], [8.034, 4.657, 5.606], [4.728, 7.453, 6.03], [4.507, 6.543, 8.483], [7.152, 0.854, 8.73], [3.943, 8.838, 6.326], [2.812, 7.578, 10.158], [4.949, 4.838, 6.332], [10.266, 4.768, 9.737], [9.481, 3.463, 7.43], [6.614, 1.457, 5.534], [8.233, 0.871, 7.511], [0.058, 4.29, 5.144], [7.356, 9.862, 9.269], [10.133, 0.986, 12.985], [4.023, 7.945, 9.166], [1.112, 4.947, 7.512], [1.286, 8.006, 5.864], [9.929, 1.59, 10.378], [3.84, 1.896, 9.931], [4.82, 10.1, 5.899], [6.773, 6.34, 7.297], [8.181, 2.387, 12.152], [9.984, 7.852, 9.772], [9.26, 3.594, 5.813], [5.319, 1.043, 6.389], [2.78, 2.872, 9.206], [3.825, 6.624, 12.508], [2.949, 1.636, 14.611], [9.29, 6.03, 7.495], [9.034, 8.709, 5.786], [0.013, 8.662, 5.136], [8.076, 6.075, 6.413], [2.578, 8.879, 5.476], [1.52, 6.485, 5.387], [8.101, 0.973, 5.889], [1.514, 0.855, 14.728], [0.86, 4.56, 10.938], [8.714, 6.562, 13.67], [1.372, 5.932, 11.618], [3.565, 8.89, 7.905], [4.25, 2.17, 5.993], [1.991, 8.403, 12.515], [6.559, 0.035, 11.598], [7.079, 5.34, 23.126], [7.409, 0.648, 14.052], [4.367, 5.578, 23.226], [1.307, 10.218, 12.799], [0.267, 9.103, 14.594], [6.495, 10.456, 19.702], [4.994, 6.846, 19.365], [4.484, 1.675, 23.266], [8.391, 0.226, 23.268], [8.334, 1.234, 18.245], [4.395, 3.882, 17.462], [7.702, 9.902, 18.003], [1.223, 10.408, 19.75], [7.149, 7.268, 22.44], [1.585, 3.534, 21.657], [5.446, 7.29, 23.659], [0.165, 3.458, 23.246], [7.38, 4.621, 17.061], [9.952, 3.405, 18.629], [8.858, 9.752, 13.885], [0.166, 3.514, 12.005], [0.868, 5.459, 18.536], [8.683, 1.165, 20.89], [4.082, 0.978, 15.524], [9.742, 9.048, 23.062], [0.951, 7.219, 19.875], [1.464, 8.786, 18.54], [4.696, 3.189, 19.902], [10.036, 1.163, 19.27], [8.208, 8.026, 23.833], [8.494, 6.151, 21.295], [9.357, 5.077, 22.82], [5.874, 1.924, 21.833], [3.921, 9.792, 16.596], [2.898, 2.084, 22.184], [5.077, 5.365, 21.412], [7.358, 8.09, 19.014], [2.513, 4.99, 22.663], [3.162, -0.033, 23.426], [8.666, 8.981, 21.351], [6.569, 3.846, 21.678], [9.358, 5.949, 18.682], [3.61, 9.445, 21.051], [3.823, 1.011, 18.268], [10.44, 6.737, 23.306], [4.357, 8.904, 22.896], [2.941, 4.802, 16.051], [5.151, 8.796, 19.482], [4.814, 3.625, 23.741], [5.675, -0.015, 23.386], [8.202, 3.265, 22.724], [9.013, 2.674, 15.499], [5.785, 9.523, 17.398], [9.06, 7.612, 19.769], [1.806, 9.614, 16.754], [9.568, 1.77, 22.603], [0.438, 1.347, 17.338], [0.389, 0.32, 23.213], [2.246, 4.582, 19.943], [6.497, 4.831, 15.362], [7.011, 0.085, 21.76], [4.123, 5.107, 19.26], [6.29, 2.961, 14.908], [3.06, 7.318, 23.122], [1.871, 0.188, 21.692], [7.289, 3.947, 19.924], [1.477, 6.795, 21.914], [5.982, 8.739, 21.493], [0.552, 1.899, 21.034], [0.221, 5.086, 21.294], [1.019, 8.764, 22.029], [9.664, 9.387, 18.731], [2.817, 5.832, 17.856], [9.8, 9.197, 12.065], [0.643, 7.35, 15.434], [3.808, 7.074, 14.253], [8.942, 10.212, 16.002], [4.095, 8.615, 15.087], [5.612, 2.426, 12.139], [0.393, 0.025, 16.006], [5.166, 2.242, 18.345], [1.624, 0.408, 10.978], [8.025, 8.03, 13.966], [7.422, 1.629, 15.633], [3.432, 8.778, 18.417], [4.022, 1.846, 11.656], [2.865, 3.217, 14.832], [8.332, 4.425, 18.584], [10.298, 2.969, 16.782], [9.859, 6.294, 14.757], [7.552, 5.471, 13.888], [1.011, 4.348, 16.75], [2.202, 6.416, 15.026]]}, "run_times": ["melt and quench of 2 cells with the learned potential PET-MAD, 64 runs (165 atoms): 2,039 to 6,008 s each on 4 vCPUs (AMD EPYC, Intel Xeon).", "r²SCAN relaxation, 128 runs (165 atoms): 120 to 684 s each on 16 vCPUs (AMD EPYC, Intel Xeon).", "HSE06 single point, 4 runs (165 atoms): 611 to 783 s each on 16 vCPUs (AMD EPYC)."]}